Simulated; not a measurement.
{"formula": "Mg6ZrO8", "space_group": "Fm-3m", "property": "point defect", "of": {"defect": "Zr on Mg's site"}, "method": {"name": "HSE06 supercell at one k-point, with the atoms held where r²SCAN left them after a search in PBEsol, and corrected for its size", "program": "VASP 6.6.1, with our DFT code for the band gap and the permittivities, and pydefect 0.10.1 for the correction"}, "notes": ["VASP then ran HSE06 on five of the defect's structures and on the perfect cell, with the atoms held. Those are the states that were stable in r²SCAN or might become so, with any other spin that lay lowest in PBEsol but that neither of the two could hold, and the hybrid hasn't tested any other charge. The valence-band top is the perfect cell's highest level, moved by r²SCAN's step from its k-point to the true top, and the gap of 6.2 eV is HSE06's by our DFT code.", "Where Zr has a partly filled d or f shell, its levels are less sure, since its structures and spins come from semilocal functionals, and a hybrid too can misplace such a shell.", "Only the nearest neighbours are listed, so longer bonds may be left out.", "The remaining notes are on the crystal's structure and ground state.", "The gap in r²SCAN is typically 20 to 30% too narrow, by our tests."], "caution": "Some of these results are doubtful; see the notes after them.", "structure": {"cell": {"a": 8.577}, "sites": [["Mg", "24d", 0, 0.25, 0.25], ["Zr", "4a", 0, 0, 0], ["O", "8c", 0.25, 0.25, 0.25], ["O", "24e", 0.2404, 0, 0]], "relaxed_in": "r²SCAN", "starting_structure": "a guess, made by putting other elements into a structure that a learned potential had relaxed, and scaling its cell"}, "values": {"host_band_gap_eV": 6.21, "stable_charges": [2, 1, 0, -1], "transition_levels": [{"charges": "+2/+1", "above_valence_band_eV": 4.54, "below_conduction_band_eV": 1.67}, {"charges": "+1/0", "above_valence_band_eV": 4.9, "below_conduction_band_eV": 1.31}, {"charges": "0/-1", "above_valence_band_eV": 5.49, "below_conduction_band_eV": 0.73}]}, "ground_state": {"method": "r²SCAN", "program": "our DFT code", "energy_above_hull_meV_per_atom": 139, "magnetic_order": "none"}, "notes_on_the_results": {"notes": ["The perfect crystal gains by a distortion that a defect or a carrier set off in another calculation, so it is probably unstable at 0 K, and these numbers are for the undistorted form.", "Charges from +2 to −4 were calculated, in a supercell of 90 atoms whose images lie 10.5 Å apart. There, at one mean-value k-point, away from Γ, VASP relaxed 26 defect structures with PBEsol, and then, with r²SCAN, the best at each charge that the defect held. A relaxation stops, often at its first step in the second functional, once it is predicted to gain under 4 meV more in the first or 8 meV in the second, and that gain is counted. One that runs out of steps may have up to 50 meV left. The size correction (after Kumagai and Oba) uses a static permittivity of 12.2.", "As the Fermi level rises through the gap, the defect's charge goes from +2 to +1, then 0, then −1. (+2/+1) lies 4.54 eV above the valence-band top and 1.67 eV below the conduction-band bottom. (+1/0) lies 4.90 eV above the valence-band top and 1.31 eV below the conduction-band bottom. (0/−1) lies 5.49 eV above the valence-band top and 0.73 eV below the conduction-band bottom.", "Counting from the valence-band top, the study from r²SCAN's energies, in the same gap, has (+2/+1) at 4.51 eV; (+1/0) at 4.92 eV; (0/−1) at 5.41 eV; (−1/−2) at 6.17 eV.", "At a charge of +2, it has 6 O at 2.10 to 2.12 Å, where Mg had 6 O at 2.15 Å. At a charge of +1, with one unpaired electron and 66% of the atoms' spin on one Zr, it has 6 O at 2.14 to 2.22 Å, where Mg had 6 O at 2.15 Å. At a charge of 0, it has 6 O at 2.14 to 2.28 Å, where Mg had 6 O at 2.15 Å. At a charge of −1, with one unpaired electron and 66% of the atoms' spin on one Zr, it has 6 O at 2.23 to 2.32 Å, where Mg had 6 O at 2.15 Å.", "In r²SCAN another spin lay about as low at a charge of 0. The hybrid may not have been run with that spin, so such a charge may be more stable than it seems here.", "HSE06 often makes so wide a gap too narrow, by a few tenths of an eV or, in the widest, by over 2 eV, so levels may lie further from one edge or both than is given, and one just inside the true gap may be missed."], "on_the_method": {"known_error": "This sort of defect wasn't checked systematically, but donors' levels deeper than 0.1 eV were 0.3 eV from measured ones on average, and anion vacancies' 0.5 eV."}}, "run_times": {"this_property": ["Our DFT code, r²SCAN single point (15 atoms, 4×4×4 k-mesh): 4 s on 4 vCPUs (AMD EPYC).", "Our DFT code, HSE06 single point with band energies (15 atoms, 3×3×3 k-mesh, bands at 1 k-point): 13 s on 16 vCPUs (AMD EPYC).", "Our DFT code, r²SCAN single point with band energies (15 atoms, 5×5×5 k-mesh, bands at 4 k-points): 6 s on 4 vCPUs (AMD EPYC).", "Our DFT code, r²SCAN DFPT Γ-point phonons, permittivity and Born charges with their ground state (15 atoms, 4×4×4 k-mesh, further k-points of its own for the field's response): 17 s on 16 vCPUs (AMD EPYC).", "pydefect, finite-size charge corrections, 29 runs: 2 to 3 s each on 4 vCPUs (AMD EPYC), summing to 64 s.", "Its runs, timed or not, include those on the perfect crystal, and the semilocal search for the defect's structures."]}}